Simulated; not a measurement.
{"formula": "VFe5", "space_group": "P4/mmm", "property": "vacancy", "of": {"defect": "Fe vacancy", "site": ["Fe", "1d", 0.5, 0.5, 0.5], "charge": 0}, "method": {"name": "r²SCAN supercell, relaxed in a fixed cell", "program": "dft", "known_error": "In 25 pure metals the vacancy's energy was 0.3 eV from the measured one on average and up to 1.1 eV off; no alloy or metallic compound was checked, and of magnetic compounds only two oxides, whose O vacancies were 0.3 and 0.9 eV too high."}, "notes": ["It is in a ferrimagnetic supercell of 72 atoms that repeats every 10.3 Å.", "In the compound the chemical potential of Fe is at most its element's, and wherever it is lower, the vacancy costs less by as much.", "An element's sites are numbered in the order in which the structure lists them.", "The remaining notes are on the crystal's structure and ground state.", "r²SCAN puts the magnetic metals Cr, Fe and Co too low in energy beside many of their compounds, so one that has been made can seem unstable, most of all where that element is among its competing phases.", "r²SCAN can give a metal moments that are too large, or that the real one lacks, and can choose the wrong order."], "values": {"formation_energy_with_its_atom_put_in_its_element_eV": 2.27, "the_same_with_no_atom_moved_eV": 2.67, "element_as": "ferromagnetic bcc Fe (space group Im-3m)", "change_of_net_moment_muB": -1.3}, "structure": {"cell": {"a": 2.906, "c": 8.483}, "sites": [["V", "1a", 0, 0, 0], ["Fe", "1d", 0.5, 0.5, 0.5], ["Fe", "2g", 0, 0, 0.3352], ["Fe", "2h", 0.5, 0.5, 0.1691]], "relaxed_in": "r²SCAN", "starting_structure": "a calculated one from the Alexandria database"}, "ground_state": {"method": "r²SCAN", "program": "dft", "energy_above_hull_meV_per_atom": 25, "magnetic_order": "ferrimagnetic"}, "notes_on_the_results": {"notes": ["Of the sites that DFT relaxed, the cheapest is Fe1.", "Relaxing moves the nearest atoms: 14 Fe by between 0.11 Å inwards and 0.06 Å outwards.", "A learned potential (PET-OMat) gave DFT its first guesses, and found no other low minimum by pushing the atoms around this vacancy. Also relaxed: Fe3, 0.06 eV higher (its largest move is Fe's 0.10 Å); Fe2, 0.10 eV higher (its largest move is Fe's 0.11 Å)."]}, "run_times": {"this_property": ["The learned potential PET-OMat, relaxations of a supercell with a vacancy (71 atoms, 3 defect positions): 38 s on 16 vCPUs (Intel Xeon).", "r²SCAN relaxation in a fixed cell, 4 runs (24 k-points, spin-polarised, 4 steps): from 1.8 min (72 atoms) to 5.4 min (71 atoms) on 16 vCPUs, summing to 11 min.", "r²SCAN single point, 7 runs (spin-polarised): from 80 s (6 atoms, 2,304 k-points) to 11 min (71 atoms, 192 k-points) on 16 vCPUs, summing to 35 min.", "r²SCAN single point (6 atoms, 288 k-points, spin-polarised): 11 s on 4 vCPUs (AMD EPYC).", "Together these used 12 vCPU-hours.", "Its runs, timed or not, include those on the perfect crystal, but not any shared ones behind its element's energy."]}}